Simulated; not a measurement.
{"formula": "TiMnAs", "space_group": "P-62m", "property": "optical response and colour of a metal", "method": {"name": "r²SCAN", "program": "dft", "known_error": "In our tests on 21 metals, its reflectance near 633 nm missed the measured one by 4 percentage points in the median, but by 19 to 28 in copper, TiN and AuAl₂, and in an earlier test by 38 in VN."}, "notes": ["The spectrum is that of independent particles, without local fields or spin–orbit coupling. The free electrons' damping isn't calculated, but taken as 0.1 eV. The transitions between bands are smeared by 0.1 eV, and their lifetimes, which would smooth peaks and dips, are left out.", "A reflectance is a flat surface's at normal incidence, and the colour is that of its mirror reflection in daylight. They and ε are means over polarisations. The film is free-standing and has that mean ε, and the sunlight is AM1.5G. The sphere is far smaller than the wavelength, and a value for a range is a mean over photon energy.", "These are the figures of the magnetic order that is given, and can change much with that order. The plasma energy and colour can be far off if the moments are false. Its magnetic order, with its orbitals, has less symmetry than the structure, and so adds to any difference between polarisations. Domains, or warmth, would average that part out.", "The lowest plasmon is taken as the first energy at which ε₁ rises through zero with an ε₂ under 2, or under 5 if that zero is sharp. The strongest peak of energy loss can lie far higher. Over 8 eV ε₁ often grazes zero, so the plasmon can be many eV wide, and another zero could have counted. Its energy hasn't been tested against measurement.", "The remaining notes are on the crystal's structure and ground state.", "r²SCAN can give a metal moments that are too large, or that the real one lacks, and can choose the wrong order.", "r²SCAN's large moments on Mn made several metals' volumes over 5% too large in our tests."], "caution": "The crystal's structure or ground state is in some doubt; see the notes after the results.", "structure": {"cell": {"a": 6.561, "c": 3.543}, "sites": [["Ti", "3f", 0.4104, 0, 0], ["Mn", "3g", 0.7452, 0, 0.5], ["As", "1a", 0, 0, 0], ["As", "2d", "1/3", "2/3", 0.5]], "relaxed_in": "r²SCAN", "starting_structure": "a calculated one from the Materials Project"}, "values": {"unscreened_plasma_energy_of_free_electrons_eV": 2.36, "polarisation_of_plasmon_and_onset": "none, as they are those of the mean ε", "lowest_plasmon_eV": 20.03, "interband_onset_eV": null, "reflectance_percent": {"450 nm": 47, "550 nm": 50, "633 nm": 53, "650 nm": 53}, "permittivity_at_633_nm": {"ε1": 1.6, "ε2": 21}, "interband_ε2": {"0.5 eV": 51, "0.75 eV": 38, "1 eV": 33, "1.25 eV": 33, "1.5 eV": 26, "2 eV": 20, "3 eV": 12, "5 eV": 8.7}, "colour_CIELAB": {"L*": 76, "a*": 1, "b*": 4, "C*": 4}, "sunlight_absorbed_by_an_opaque_piece_percent": 46, "daylight_through_a_10_nm_film_percent": 25, "width_of_hyperbolic_range_eV": null, "absorption_of_a_small_sphere_in_water_um2_per_um3": {"400 to 700 nm": 16, "700 to 1350 nm": 4.8}, "mean_interband_ε2_from_800_to_2500_nm": 35}, "ground_state": {"method": "r²SCAN", "program": "dft", "energy_above_hull_meV_per_atom": 25, "magnetic_order": "ferrimagnetic", "kind_of_order_is_decided_in_this_method": false}, "notes_on_the_results": {"notes": ["The free electrons' plasma energy is 2.36 eV (2.3 across c and 2.4 along c). The mean ε₁ first rises through zero at 0.44 eV, but with an ε₂ of 64 that is too damped to count as a plasmon. The lowest zero that is sharp, or has little loss, is the plasmon at 20.03 eV.", "The mean ε₂ of the transitions between bands is already over 1 at 0.3 eV, the lowest energy that is looked at, so no onset is given. A clear window, in which it stays under 1 just above the plasmon, is looked for only where the plasmon lies under 5 eV.", "At 633 nm, depending on the polarisation, the reflectance runs from 52 to 55%, a contrast of 3 points.", "The absorption of a small sphere of it in water has no strong, clear peak between 0.5 and 5 eV, but rises to 48 μm² per μm³ by 5 eV. The sphere's plasmon needs ε₁ near −3.5 and a small ε₂.", "From 2.12 eV to 2.99 eV, ε₁ is negative for one polarisation and positive for another, and that is the widest of several such stretches. But to count as hyperbolic it has to be larger in size than ε₂ in both, and no such range is 0.05 eV wide. Within that stretch it comes nearest at 2.84 eV, where ε is 0.13 + 12i across c and 1.7 + 13i along c.", "The order of its spins splits polarisations that the structure makes alike, so its contrast between polarisations and any hyperbolic range may owe something to that order, and aren't given as values.", "The remaining notes are on the crystal's structure and ground state.", "The crystal lies 25 meV per atom above another structure of this formula, one built by analogy with a form of TiNiAs, in space group Pnma.", "The magnetic order is undecided, since the lowest states are too close to rank with confidence.", "In its magnetic order, a distortion strains the crystal by up to 0.3% and shifts atoms by up to 0.03 Å, which is averaged out in the structure that is given."]}, "run_times": {"this_property": ["r²SCAN single point with independent-particle optics (9 atoms, 896 k-points, 136 bands, k·p interpolation between the k-points, spin-polarised): 1.9 min on 16 vCPUs (AMD EPYC)."]}}